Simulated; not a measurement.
{"formula": "C22H22Cl2CuN2O8S2", "space_group": "P-1", "property": "Bader charges", "method": {"name": "r²SCAN+rVV10, with Bader's analysis of the density", "program": "our DFT code", "known_error": "In our tests on over 100 crystals, our DFT code's and VASP's mean charges of an element differed by 0.01 e in the median, and by about 0.3 e at most, in perchlorates, where our DFT code's match a calculation with all the electrons."}, "notes": ["Sites are numbered by element in the order of the structure's list, and are given only where an element's atoms differ by 0.05 e or more.", "A Bader charge is not an oxidation state: in a salt it's usually smaller, and in an alloy it also counts how the atoms share the space.", "Our own script averages the atoms' charges, and gives any maximum of the density on a bond between two like atoms of a non-metal or metalloid to those atoms.", "The remaining notes are on the crystal's structure and ground state.", "Without a U, the gap in r²SCAN+rVV10 of a compound with moments on an open d shell can be several times too narrow.", "r²SCAN+rVV10 can choose the wrong magnetic order, or give one to a crystal that really has none."], "caution": "The crystal's structure or ground state is in some doubt; see the notes after the results.", "values": {"mean_charges_e": {"N": -1.31, "H": 0.08, "Cu": 1.01, "C": 0.07, "O": -1.05, "S": 0.07, "Cl": 3.3}, "charges_of_unlike_sites_e": {"H1": 0.1, "H2": 0.1, "H3": 0.07, "H4": 0.11, "H5": 0.12, "H6": 0.05, "H7": 0.03, "H8": 0.12, "H9": 0.08, "H10": 0.04, "H11": 0.09, "C1": 0.5, "C2": -0.03, "C3": 0.0, "C4": -0.16, "C5": -0.09, "C6": 0.0, "C7": -0.03, "C8": 0.58, "C9": 0.0, "C10": -0.02, "C11": 0.0}, "mean_basin_volumes_Å3": {"N": 12.3, "H": 6.1, "Cu": 10.2, "C": 10.4, "O": 16.5, "S": 20.1, "Cl": 5.5}}, "structure": {"cell": {"a": 7.689, "b": 8.815, "c": 9.781, "alpha": 66.03, "beta": 87.5, "gamma": 78.88}, "sites": [["N", "2i", 0.1051, 0.1499, 0.0684], ["H", "2i", 0.0003, 0.4732, 0.7121], ["H", "2i", 0.0538, 0.1772, 0.6327], ["H", "2i", 0.2203, 0.2536, 0.694], ["H", "2i", 0.2767, 0.4841, 0.1629], ["H", "2i", 0.3003, 0.5416, 0.6373], ["H", "2i", 0.3013, 0.2538, 0.4499], ["H", "2i", 0.2832, 0.0396, 0.508], ["H", "2i", 0.3464, 0.1159, 0.9746], ["H", "2i", 0.4014, 0.7568, 0.6972], ["H", "2i", 0.4547, 0.0945, 0.5858], ["H", "2i", 0.4633, 0.3266, 0.0254], ["Cu", "1a", 0, 0, 0], ["C", "2i", 0.0024, 0.2303, 0.1461], ["C", "2i", 0.0495, 0.5658, 0.7385], ["C", "2i", 0.0615, 0.3533, 0.1822], ["C", "2i", 0.1653, 0.8097, 0.8064], ["C", "2i", 0.1937, 0.1529, 0.6647], ["C", "2i", 0.2141, 0.6034, 0.6976], ["C", "2i", 0.2311, 0.3894, 0.1373], ["C", "2i", 0.265, 0.1845, 0.0317], ["C", "2i", 0.2723, 0.7261, 0.7318], ["C", "2i", 0.3163, 0.1317, 0.5458], ["C", "2i", 0.3327, 0.304, 0.0631], ["O", "2i", 0.1678, 0.7475, 0.1788], ["O", "2i", 0.2501, 0.8285, 0.3669], ["O", "2i", 0.3427, 0.5458, 0.3888], ["O", "2i", 0.4662, 0.7672, 0.2072], ["S", "2i", 0.2339, 0.9688, 0.8446], ["Cl", "2i", 0.3086, 0.7222, 0.2874]], "relaxed_in": "r²SCAN+rVV10", "starting_structure": "a measured one from the Crystallography Open Database"}, "ground_state": {"method": "r²SCAN+rVV10", "program": "our DFT code", "energy_above_hull_meV_per_atom": 495, "magnetic_order": "ferromagnetic", "kind_of_order_is_decided_in_this_method": false}, "notes_on_the_results": {"notes": ["The basins leave out 2% of the cell, where the density is under 0.001 electrons per bohr³.", "The remaining notes are on the crystal's structure and ground state.", "Its volume ends 6% smaller than in the measured structure from which it began. The calculation leaves out thermal and zero-point expansion.", "The magnetic order is undecided, since the lowest states are too close to rank with confidence. The spins lie 7.7 Å or more apart and hardly couple, so they would be paramagnetic at all but the lowest temperatures."]}, "run_times": {"this_property": ["Our DFT code, r²SCAN+rVV10 single point with Bader charges (59 atoms, 96 k-points, spin-polarised): 2.1 min on 16 vCPUs (AMD EPYC)."]}}